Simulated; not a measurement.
{"formula": "Cs2TeAt6", "space_group": "Fm-3m", "property": "refractive index and optical absorption", "method": {"name": "r²SCAN+rVV10 by independent particles, moved to HSE06's gap, without excitons, local fields, phonons or spin–orbit coupling", "program": "dft", "known_error": "In our test on PbTe, whose gap spin–orbit coupling nearly closes, this method falsely made it a solar cell of 28% efficiency."}, "notes": ["The onsets share the error of HSE06's gap. We have no test against measurement on compounds of Po or At, and in our tests on 56 of Tl, Pb or Bi, HSE06 without spin–orbit coupling missed the measured gap by 0.5 eV on average, and was usually too wide.", "The remaining notes are on the crystal's structure and ground state.", "Nearly all the compounds of At from which the hull is built are copies of like elements' compounds, so a missing competing phase is likelier than usual.", "Spin–orbit coupling, left out unless a result names it, is strong in At. In our r²SCAN tests it raised four astatides' formation energies by 0.2 eV per At atom, lowered KAtF₄'s by as much, and narrowed the astatides' gaps by up to 0.9 eV.", "The ground state's two gaps alone don't show whether spin–orbit coupling has inverted the bands.", "Without spin–orbit coupling, a narrow gap in r²SCAN+rVV10 of a compound of Sb, Te, Hg or Tl can be too wide as well as too narrow.", "With spin–orbit coupling a gap in r²SCAN+rVV10 is usually too narrow, unless the bands are inverted, so it needn't be nearer the real one than the gap without."], "caution": "Some of these results are doubtful; see the notes after them.", "values": {"refractive_index_at_long_wavelengths": 2.88, "electronic_permittivity": 8.32, "refractive_index_at_589_nm": 3.65, "abbe_number": null, "onset_of_direct_absorption_at_1_per_μm_eV": 1.49, "onset_above_band_gap_eV": 0.35, "onset_of_direct_absorption_at_10_per_μm_eV": 1.67, "direct_absorption_at_589_nm_per_μm": 30, "efficiency_of_an_ideal_solar_cell_0.5_μm_thick_by_direct_absorption_percent": 22.5}, "structure": {"cell": {"a": 11.951}, "sites": [["Cs", "8c", 0.25, 0.25, 0.25], ["Te", "4a", 0, 0, 0], ["At", "24e", 0.255, 0, 0]], "relaxed_in": "r²SCAN+rVV10", "starting_structure": "a guess, made by putting other elements into another crystal's structure, with its cell estimated from like compounds, by learned potentials and a fit to DFT's volumes"}, "ground_state": {"method": "r²SCAN+rVV10", "program": "dft", "energy_above_hull_meV_per_atom": 0, "magnetic_order": "none"}, "notes_on_the_results": {"notes": ["Spin–orbit coupling takes much of HSE06's gap, so this spectrum, which lacks it, may be far from the real one.", "Every transition is moved up by 0.33 eV, which makes the least direct gap 1.49 eV, as in HSE06. The band gap in HSE06 is 1.14 eV, and without phonons nothing is absorbed between the two.", "The transition across r²SCAN+rVV10's least direct gap, at L, is allowed: its Kane energy 2|p|²/m is 4.03 eV, as a mean over polarisations. That is summed over the 2 transitions within about 0.03 eV of the lowest.", "Up to 8 eV, the mean ε₂, smoothed by 0.1 eV, has peaks of 11 at 2.2 eV, 12 at 3.0 eV, 7.3 at 6.4 eV and 4.7 at 7.7 eV.", "Light of 589 nm lies above the direct gap, so the index there is the real part of a complex one, which we haven't tested and which can change fast with the wavelength. The index doesn't rise from 656 nm to 486, where it is 3.74 and 2.77, so it has no Abbe number.", "Sunlight (AM1.5G) offers 43.0 mA/cm² above the band gap of 1.14 eV, of which a film 500 nm thick on a mirror, with no reflection at its front, absorbs 29.3 by direct transitions. With only the radiative loss of a perfect absorber with that gap, a film's efficiency would be 22.5%. With so indirect a gap a real film also absorbs with a phonon's help, as silicon does, and could be far more efficient.", "Spin–orbit coupling, which is left out, narrows the least direct gap by 0.64 eV, and may move the onsets by as much. A solar cell's efficiency could be far from this one.", "Spin–orbit coupling may invert these bands, which would make this spectrum's edge false."]}, "run_times": {"this_property": ["HSE06 single point (9 atoms, 4×4×4 k-mesh): 49 s on 16 vCPUs (Intel Xeon).", "r²SCAN+rVV10 single point with independent-particle optics, 2 runs (9 atoms, 5×5×5 k-mesh): 43 s (1 k-point for the optics, 18 empty bands) and 5.2 min (70 empty bands, k·p interpolation between the k-points) on 4 vCPUs (Intel Xeon).", "Together these used 37 vCPU-minutes."]}}